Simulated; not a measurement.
{"formula": "Ag2TaBr8", "space_group": "P2/m", "property": "Bader charges", "method": {"name": "r²SCAN+rVV10, with Bader's analysis of the density", "program": "our DFT code", "known_error": "In our tests on over 100 crystals, our DFT code's and VASP's mean charges of an element differed by 0.01 e in the median, and by about 0.3 e at most, in perchlorates, where our DFT code's match a calculation with all the electrons."}, "notes": ["Sites are numbered by element in the order of the structure's list, and are given only where an element's atoms differ by 0.05 e or more.", "A Bader charge is not an oxidation state: in a salt it's usually smaller, and in an alloy it also counts how the atoms share the space.", "Our own script averages the atoms' charges, and gives any maximum of the density on a bond between two like atoms of a non-metal or metalloid to those atoms.", "Electrons between the atoms, as in an electride, count as an atom's unless the density has a maximum there.", "The values leave out spin–orbit coupling."], "caution": "The crystal's structure or ground state is in some doubt; see the notes after the results.", "values": {"mean_charges_e": {"Ag": 0.59, "Ta": 2.3, "Br": -0.43}, "charges_of_unlike_sites_e": {"Br1": -0.47, "Br2": -0.33, "Br3": -0.47}, "mean_basin_volumes_Å3": {"Ag": 19.1, "Ta": 12.2, "Br": 33.4}}, "structure": {"cell": {"a": 6.711, "b": 7.723, "c": 6.829, "beta": 115.76}, "sites": [["Ag", "2i", 0, 0.2877, 0], ["Ta", "1c", 0, 0, 0.5], ["Br", "2m", 0.2226, 0, 0.2713], ["Br", "2n", 0.2836, 0.5, 0.277], ["Br", "4o", 0.2525, 0.2291, 0.7356]], "relaxed_in": "r²SCAN+rVV10", "starting_structure": "a calculated one from the Alexandria database"}, "ground_state": {"method": "r²SCAN+rVV10", "program": "our DFT code", "energy_above_hull_meV_per_atom": 52, "magnetic_order": "none"}, "notes_on_the_results": {"notes": ["The remaining notes are on the crystal's structure and ground state.", "The crystal's relaxation began in space group P-1 with 11 atoms in the primitive cell, and ended within 0.03 Å of the higher symmetry of space group P2/m.", "The ground state's Fermi level lies about 0.5 eV below a gap of about 0.6 eV, with 1 hole between them for every 11 atoms.", "By the formula's charges, there are holes on its Ag or its anions, which r²SCAN+rVV10 may spread too far. So the real crystal may have moments or a gap, as most other salts with such holes do in our calculations."]}, "run_times": {"this_property": ["Our DFT code, r²SCAN+rVV10 single point with Bader charges (11 atoms, 320 k-points): 37 s on 16 vCPUs (Intel Xeon)."]}}